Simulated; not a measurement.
{"material": "amorphous Al₆₇P₂₅Si₈ oxide", "family": "silicate glasses and oxynitrides", "design": {"base": "Al", "second": "P", "second_percent": 25, "third": "Si", "third_percent": 8, "fourth": null, "fourth_percent": 0, "nitrogen": 0}, "nominal_atomic_percent": {"Al": 24.01, "O": 64.16, "P": 8.96, "Si": 2.87}, "method": "One cell of this glass, which learned potentials quenched from the melt and DFT then relaxed. One cell's values scatter about the glass's. Springs kept the hot anions from pairing. So fast a quench leaves more disorder than a real glass has, and the composition may really crystallise or unmix. VASP then calculated the cells in r²SCAN+rVV10 at one k-point, without spin. A cell counts as relaxed if no force is over 0.15 eV/Å. A learned potential proposes how the ions follow a strain or a field, and directions in which it slides are pinned. That can leave one cell's modulus a fifth too high. The moduli are Voigt's averages, an upper bound. Neighbours are counted within 1.32 times the cation's usual distance to its three nearest anions, and their means are over the cations. The mean bond length averages each kind of bond's median. The formation energy is from the elements' crystals and molecules, whose runs had their own cutoff and k-meshes, with no correction. The electrons' responses are plain r²SCAN's. The spectrum is of independent electrons on a finer mesh, with the empty bands raised by HSE06's shift. Tauc's line is fitted where α is 30,000 to 200,000 per cm, and no gap is given where it ends well below the cells' lowest transitions. The index is at 633 nm, from ε∞ in a finite field, with that spectrum's dispersion.", "check_against_measurements": {"summary": "Against measurements on dense films and bulk glasses of oxides and oxynitrides, this method's mean error, and its root-mean-square error in a change, were: density 1% low and 5% (45 cases); Young's modulus 18% low and 21% (29 cases); index 1% high and 3% (34 cases); dielectric constant κ 3% low and 37% (76 cases); Tauc gap 13% low and 23% (31 cases, and 1 with no value). Over amorphous materials of all sorts, they were 1% high and 2% for 50 bond lengths, and 1% high and 13% for 53 coordination numbers. No formation energy or thermal conductivity was compared.", "properties": {"density": {"bar": "met", "least_change_taken_as_resolved": "12%"}, "Young's modulus": {"bar": "missed, with an error in a change of 21% (23% among films), against a bar of 11% and 64% for predicting no change", "least_change_taken_as_resolved": "26%"}, "refractive index": {"bar": "missed, with an error in a change of 4.1% among films, against a bar of 3.5% and 19% for predicting no change", "least_change_taken_as_resolved": "7%"}, "dielectric constant κ": {"bar": "missed, with an error in a change of 37% (45% among films), against a bar of 15% and 90% for predicting no change", "least_change_taken_as_resolved": "45%"}, "Tauc gap": {"bar": "missed, with an error in a change of 23%, against a bar of 9% and 39% for predicting no change", "least_change_taken_as_resolved": "26%"}, "mean bond length": {"bar": "missed, with an error in a change of 2.7% among films, against a bar of 2% and 22% for predicting no change", "least_change_taken_as_resolved": "4%"}, "mean coordination number": {"bar": "missed, with an error in a change of 13% (15% among films), against a bar of 10% and 69% for predicting no change", "least_change_taken_as_resolved": "17%"}}}, "atoms_in_the_cell": {"Al": 25, "O": 66, "P": 9, "Si": 3}, "density_g_per_cm3": 2.884, "youngs_modulus_gpa": 107.527, "mean_coordination": 4.378, "mean_bond_length_angstrom": 1.732, "formation_energy_ev_per_atom": -2.974, "static_dielectric_constant": 6.301, "refractive_index": 1.598, "tauc_gap_ev": 6.366, "bulk_modulus_gpa": 74.59, "shear_modulus_gpa": 42.678, "electronic_dielectric_constant": 2.521, "hse06_gap_between_levels_at_gamma_ev": 5.877, "failures": [], "structure_from_the_learned_potential": {"cubic_cell_side_angstrom": 10.641, "positions_angstrom": {"Al": [[1.994, 2.725, 6.387], [2.866, 8.192, 5.006], [9.736, 9.83, 9.101], [3.994, 6.682, 6.844], [9.905, 3.737, 2.392], [6.554, 4.399, 6.262], [6.232, 5.511, 8.568], [5.876, 8.562, 8.611], [8.153, 7.311, 10.363], [4.863, 4.434, 0.735], [9.738, 8.887, 1.939], [9.595, 4.749, 5.646], [1.33, 5.18, 7.853], [2.573, 6.639, 9.967], [4.509, 5.983, 3.519], [2.177, 5.284, 1.61], [0.001, 6.154, 0.277], [8.183, 10.167, 6.13], [6.964, 9.947, 0.432], [9.128, 4.537, 8.647], [8.765, 1.179, 2.274], [3.659, 9.329, 10.493], [3.069, 1.733, 3.024], [1.82, 8.833, 7.89], [3.508, 4.073, 9.033]], "O": [[6.823, 1.75, 7.791], [2.235, 7.69, 6.579], [5.413, 5.53, 6.966], [0.679, 9.61, 1.74], [3.036, 4.843, 10.611], [7.267, 1.901, 2.782], [8.313, 8.477, 5.715], [3.706, 2.387, 9.583], [5.935, 5.068, 3.881], [2.111, 3.516, 7.929], [10.232, 0.478, 10.107], [9.643, 2.34, 1.184], [0.146, 8.893, 8.192], [5.715, 2.951, 5.87], [1.661, 6.808, 0.885], [3.058, 1.946, 1.29], [8.85, 0.269, 7.822], [8.361, 9.024, 9.89], [6.898, 0.495, 5.466], [5.045, 7.425, 2.626], [4.381, 7.365, 0.205], [2.119, 0.298, 3.242], [7.842, 6.979, 3.738], [4.734, 8.087, 7.478], [3.196, 9.4, 1.573], [9.04, 5.767, 9.924], [2.082, 3.164, 3.469], [6.817, 9.878, 7.819], [8.513, 10.185, 1.702], [6.105, 5.755, 1.026], [3.061, 1.571, 5.585], [5.205, 4.497, 9.528], [4.745, 0.631, 6.961], [3.091, 5.752, 8.166], [9.738, 8.533, 3.665], [7.406, 0.728, 9.945], [8.415, 4.583, 2.685], [4.804, 1.734, 3.269], [0.615, 1.974, 5.687], [10.639, 4.295, 4.16], [5.877, 0.369, 1.448], [2.726, 0.201, 10.115], [9.017, 2.878, 5.743], [1.313, 2.333, 10.316], [3.921, 6.751, 4.996], [7.888, 4.97, 5.264], [5.639, 2.913, 1.204], [9.539, 7.44, 0.966], [5.389, 9.549, 10.0], [10.308, 4.855, 7.261], [9.85, 1.986, 3.525], [1.914, 5.678, 3.449], [1.985, 8.473, 3.548], [3.687, 9.767, 5.223], [3.868, 4.96, 2.208], [0.397, 4.687, 1.401], [6.792, 8.078, 0.963], [0.927, 5.979, 9.346], [6.787, 7.077, 9.119], [9.491, 0.333, 5.257], [2.656, 8.334, 9.373], [9.859, 6.553, 5.222], [9.656, 3.033, 9.29], [2.397, 10.448, 7.268], [2.017, 4.393, 5.633], [7.552, 4.554, 7.838]], "P": [[8.982, 7.634, 4.616], [7.429, 0.523, 8.469], [2.009, 9.593, 2.498], [2.717, 1.66, 10.479], [1.557, 4.414, 4.167], [5.872, 1.729, 2.149], [3.445, 0.213, 6.246], [9.867, 1.79, 5.11], [5.538, 7.175, 1.208]], "Si": [[7.484, 5.36, 3.705], [6.023, 1.48, 6.342], [10.335, 2.036, 10.322]]}}, "structure_relaxed_by_dft": {"cubic_cell_side_angstrom": 10.642, "positions_angstrom": {"Al": [[2.003, 2.717, 6.388], [2.862, 8.189, 5.001], [9.735, 9.836, 9.11], [3.994, 6.684, 6.844], [9.91, 3.748, 2.394], [6.551, 4.401, 6.262], [6.239, 5.513, 8.568], [5.882, 8.569, 8.606], [8.153, 7.316, 10.36], [4.87, 4.448, 0.734], [9.735, 8.894, 1.934], [9.599, 4.739, 5.637], [1.326, 5.17, 7.857], [2.557, 6.639, 9.958], [4.508, 5.991, 3.522], [2.173, 5.3, 1.611], [10.634, 6.156, 0.278], [8.182, 10.156, 6.144], [6.961, 9.954, 0.438], [9.131, 4.539, 8.643], [8.771, 1.188, 2.277], [3.662, 9.32, 10.487], [3.067, 1.727, 3.03], [1.816, 8.84, 7.885], [3.513, 4.079, 9.038]], "O": [[6.816, 1.744, 7.799], [2.238, 7.701, 6.576], [5.409, 5.528, 6.971], [0.676, 9.607, 1.744], [3.033, 4.854, 10.611], [7.267, 1.906, 2.77], [8.32, 8.47, 5.715], [3.707, 2.4, 9.597], [5.925, 5.066, 3.885], [2.12, 3.515, 7.928], [10.228, 0.479, 10.118], [9.665, 2.345, 1.197], [0.145, 8.906, 8.195], [5.706, 2.953, 5.878], [1.655, 6.819, 0.877], [3.058, 1.916, 1.293], [8.852, 0.281, 7.841], [8.358, 9.029, 9.891], [6.909, 0.494, 5.466], [5.052, 7.43, 2.631], [4.381, 7.385, 0.215], [2.12, 0.288, 3.243], [7.827, 6.975, 3.747], [4.738, 8.086, 7.481], [3.186, 9.404, 1.56], [9.033, 5.771, 9.923], [2.085, 3.162, 3.449], [6.832, 9.876, 7.82], [8.513, 10.196, 1.703], [6.109, 5.772, 1.027], [3.07, 1.565, 5.574], [5.205, 4.514, 9.535], [4.747, 0.619, 6.952], [3.082, 5.758, 8.168], [9.725, 8.522, 3.654], [7.392, 0.73, 9.952], [8.417, 4.583, 2.683], [4.804, 1.73, 3.269], [0.623, 1.972, 5.689], [0.003, 4.282, 4.152], [5.868, 0.379, 1.443], [2.743, 0.2, 10.1], [9.03, 2.869, 5.75], [1.323, 2.322, 10.316], [3.915, 6.749, 4.998], [7.888, 4.952, 5.263], [5.628, 2.923, 1.214], [9.536, 7.445, 0.963], [5.391, 9.553, 9.995], [10.313, 4.847, 7.255], [9.846, 1.965, 3.542], [1.911, 5.673, 3.45], [1.996, 8.466, 3.537], [3.686, 9.764, 5.215], [3.869, 4.981, 2.201], [0.397, 4.696, 1.4], [6.789, 8.095, 0.967], [0.914, 5.974, 9.345], [6.786, 7.082, 9.121], [9.502, 0.324, 5.294], [2.652, 8.333, 9.366], [9.847, 6.54, 5.208], [9.666, 3.042, 9.298], [2.403, 10.447, 7.259], [2.021, 4.379, 5.62], [7.554, 4.556, 7.837]], "P": [[8.974, 7.627, 4.612], [7.43, 0.524, 8.479], [2.008, 9.59, 2.493], [2.726, 1.653, 10.482], [1.561, 4.403, 4.155], [5.869, 1.734, 2.148], [3.448, 0.207, 6.237], [9.874, 1.777, 5.123], [5.54, 7.188, 1.212]], "Si": [[7.477, 5.351, 3.707], [6.027, 1.478, 6.338], [10.343, 2.038, 10.328]]}}, "run_times": ["melt and quench on the learned potential PET-MAD-S 1.6 (with VASP's single points, to correct its pressure), 6 runs (98 to 103 atoms): 5,838 to 14,117 s each on 4 vCPUs (AMD EPYC).", "r²SCAN+rVV10 relaxation in VASP, 6 runs (98 to 103 atoms): 245 to 427 s each on 16 vCPUs (AMD EPYC, Intel Xeon).", "r²SCAN response to a field in VASP, 4 runs (98 to 103 atoms): 1,144 to 2,080 s each on 16 vCPUs (AMD EPYC).", "r²SCAN+rVV10 force constants in VASP, 4 runs (98 to 103 atoms): 363 to 634 s each on 16 vCPUs (AMD EPYC, Intel Xeon).", "r²SCAN+rVV10 elastic constants in VASP, 6 runs (98 to 103 atoms): 740 to 1,121 s each on 16 vCPUs (AMD EPYC).", "HSE06 levels in VASP, 4 runs (98 to 103 atoms): 85 to 112 s each on 16 vCPUs (AMD EPYC, Intel Xeon).", "r²SCAN optical spectrum in VASP, 4 runs (98 to 103 atoms): 287 to 787 s each on 16 vCPUs (AMD EPYC, Intel Xeon).", "r²SCAN response to a field in VASP (again, by damped steps, as the Born charges had missed their sum rule) (98 atoms): 1,720 s on 16 vCPUs (AMD EPYC)."]}